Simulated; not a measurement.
{"formula": "BaYGe4N7", "space_group": "P6_3mc", "property": "Seebeck coefficient against doping and temperature", "of": {"carriers": "electrons"}, "method": {"name": "Boltzmann equation at a constant relaxation time, on r²SCAN's bands with spin–orbit coupling", "program": "The DFT code and BoltzTraP2 26.3.1", "known_error": "In our only tests with gaps over 1 eV in r²SCAN, on three oxides and TiCoSb, whose gaps reach 2.2 eV, it fell short of all 14 measured coefficients, typically by a third. Our checks add no k-points between the lines that a note describes, so a value can occasionally be off by several times what they show, above all where many bands cross near an edge, as in a supercell."}, "notes": ["Each mass is that of one parabolic band with as many electrons and the same conductivity or Seebeck coefficient.", "The values without an axis are for grains of all orientations side by side.", "While one sign of carrier conducts, the coefficient depends on how the relaxation time changes with energy, and not on its length. The second set of values has scattering in proportion to the density of states, which in doped crystals missed measurements by more, nearly always falling short, and sometimes had the wrong sign.", "The highest power factor is sought among the dopings of 10¹⁷ to 10²¹ per cm³ that give the coefficient the carriers' own sign, and leave the Fermi level within 0.5 eV of the gap.", "Doping only moves the Fermi level in the static crystal's bands, which is crude at 10²¹ per cm³. Phonon drag and polarons are left out, and whether the crystal can be so doped or so heated isn't calculated.", "The remaining notes are on the crystal's structure and ground state.", "The gap in r²SCAN is typically 20 to 30% too narrow, by our tests."], "caution": "Some of these results are doubtful; see the notes after them.", "structure": {"cell": {"a": 6.288, "c": 10.272}, "sites": [["Ba", "2b", "1/3", "2/3", 0], ["Y", "2b", "1/3", "2/3", 0.3724], ["Ge", "2a", 0, 0, 0.448], ["Ge", "6c", 0.1734, 0.8266, 0.6828], ["N", "2a", 0, 0, 0.2563], ["N", "6c", 0.1581, 0.8419, 0.5053], ["N", "6c", 0.4933, 0.5067, 0.7398]], "relaxed_in": "r²SCAN", "starting_structure": "a guess, made by putting other elements into another crystal's structure, and relaxing or resizing it with learned potentials"}, "values": {"net_doping_per_cm3": [1e+18, 1e+19, 1e+20, 1e+21], "seebeck_coefficient_microvolt_per_K": {"300 K": [-322, -143, -39, null], "600 K": [-413, -222, -77, null], "900 K": [-469, -275, -111, null]}, "seebeck_coefficient_with_scattering_by_density_of_states_microvolt_per_K": {"300 K": [-275, -104, -18, null], "600 K": [-361, -173, -39, null], "900 K": [-412, -219, -61, null]}, "seebeck_coefficient_by_axis_microvolt_per_K": {"a": {"300 K": [-323, -144, -40, null], "600 K": [-415, -224, -79, null], "900 K": [-471, -277, -114, null]}, "c": {"300 K": [-320, -141, -36, null], "600 K": [-409, -218, -71, null], "900 K": [-462, -268, -102, null]}}, "conductivity_over_relaxation_time_1e18_per_ohm_m_s": {"300 K": [0.1, 1.0, 8.6, null], "600 K": [0.098, 0.97, 8.4, null], "900 K": [0.093, 0.91, 8.1, null]}, "conductivity_over_relaxation_time_by_axis_1e18_per_ohm_m_s": {"a": {"300 K": [0.11, 1.1, 9.6, null], "600 K": [0.11, 1.1, 9.4, null], "900 K": [0.1, 1.0, 9.1, null]}, "c": {"300 K": [0.087, 0.84, 6.6, null], "600 K": [0.08, 0.78, 6.4, null], "900 K": [0.074, 0.72, 6.1, null]}}, "fermi_level_above_the_conduction_band_bottom_eV": {"300 K": [-0.03, 0.05, 0.27, null], "600 K": [-0.12, 0.02, 0.26, null], "900 K": [-0.23, -0.04, 0.24, null]}, "conductivity_mass_in_electron_masses": {"300 K": [0.27, 0.28, 0.33, null], "600 K": [0.29, 0.29, 0.33, null], "900 K": [0.3, 0.31, 0.35, null]}, "seebeck_mass_in_electron_masses": {"300 K": [0.26, 0.26, 0.28, null], "600 K": [0.27, 0.27, 0.29, null], "900 K": [0.28, 0.28, 0.29, null]}, "highest_power_factor_over_relaxation_time_1e10_W_per_m_K2_s": {"300 K": 2.1, "600 K": 5.7, "900 K": 10}, "doping_at_that_power_factor_per_cm3": {"300 K": 1e+19, "600 K": 3e+19, "900 K": 7e+19}, "seebeck_coefficient_at_that_power_factor_microvolt_per_K": {"300 K": -133, "600 K": -137, "900 K": -136}, "gap_of_these_bands_eV": 1.98}, "ground_state": {"method": "r²SCAN", "program": "dft", "energy_above_hull_meV_per_atom": 0, "magnetic_order": "none"}, "notes_on_the_results": {"notes": ["The bands have a gap of 1.98 eV, against a gap of 1.98 eV without spin–orbit coupling.", "Within 0.3 eV of their bottom, the conduction bands have minima at Γ (one valley).", "The sums count the calculated bands' states within 1.2 eV of the band edges, with BoltzTraP2's limit on the Fermi function's argument (fd._FD_XMAX) set to 60. For the second set, our script finds the mean squared velocity at each energy in bins of 0.005 meV, on up to eight randomly shifted k-meshes.", "BoltzTraP2 interpolated the bands from 171 k-points that symmetry leaves distinct, and misses further points near the edges by about 1 meV. The crystal's lattice planes lie up to 10.3 Å apart, so each k-point near a band edge was put on a line of 16 across the zone, at right angles to those planes. As a check, the sums were repeated with lines of half as many, and with a Fourier series that is smoother from one line to the next, each time with other random shifts. That changes the given tables of Seebeck coefficients and conductivities by 1% or less, with a coefficient's size taken as at least 86 μV/K and at most 500.", "A null Seebeck coefficient at one doping is where the Fermi level would lie over 0.5 eV beyond the gap, which wasn't calculated."]}, "run_times": {"this_property": ["r²SCAN+SOC single point with band energies, 3 runs (26 atoms, 48 k-points): from 29 s (bands at 6 k-points) to 1.9 min (bands at 89 k-points) on 16 vCPUs (Intel Xeon), summing to 3.3 min.", "r²SCAN+SOC single point with band energies (26 atoms, 48 k-points, bands at 93 k-points): 2.5 min on 16 vCPUs (Intel Xeon).", "BoltzTraP2, band interpolation and Boltzmann transport, 3 runs (26 atoms, 26 bands): from 35 s (103 irreducible k-points) to 40 s (171 irreducible k-points) on 4 vCPUs (Intel Xeon), summing to 1.9 min.", "BoltzTraP2, band interpolation and search for valleys (26 atoms, 26 bands, 84 irreducible k-points): 3 s on 4 vCPUs (AMD EPYC).", "Together these used 1.7 vCPU-hours."]}}